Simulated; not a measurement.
{"film": "amorphous In–Ga–Zn oxide (In:Ga:Zn = 2:3:1)", "defect": "one added H", "method": "Plane-wave PAW DFT in VASP 6.6.1, with the potentials In_d, Ga_d_GW, Zn, O and H, at 450 eV, in a periodic amorphous cell of about 72 metal atoms, made self-consistent at the one k-point (¼, ¼, ¼). Each run begins with a rough one in PBEsol, which in a charged cell gives a BRMIX warning, as it starts from neutral atoms. Every run is a single point at a structure that r²SCAN relaxed in our DFT code, in a cell that a learned potential had quenched. A defect's structure is a minimum from a search about one site. It needn't be the lowest there, nor its charge the stable one. The cell has one defect for about 100 O, and a uniform background cancels any charge. Its O are matched to the perfect film's by the least movement, which also names any vacant site, and a distance from the defect is from the nearest of that site and its H. r²SCAN and LAK are meta-GGAs, and HSE06 is a screened hybrid. A shift is a core electron's binding energy, as XPS sees it, less its element's mean in the perfect cell. An initial-state shift has no hole, and is that of the depth of r²SCAN's 1s level, for the metals too. A shift with the hole comes from the cost in total energy of taking an electron from one atom's O 1s, In 3d, Ga 2p or Zn 2p shell and out of the cell, while the valence electrons relax, without spin, and the atoms and the other core electrons are held. That cost less the 1s level's depth is set against its mean over eight O, or two atoms of that metal, drawn at random from the perfect cell, and the difference is added to the initial-state shift. A defect's cell is aligned with the perfect one on the levels of the half of the atoms that lie furthest from the defect. The atoms described are any hydroxyl's O, the nearest metal to any H on metal and, where electrons are trapped, the nearby metal or pair of metals whose spheres gain most s electrons in r²SCAN. Beside an H, those must also match the metals that hold the electrons in our DFT code. If that leaves no O or no metal, the most changed one is added, which is that within 4 Å whose 1s level the defect moves most, up or down. In, Ga and Zn count as bonded to O within 2.65, 2.35 and 2.5 Å, and to H within 2.45, 2.2 and 2.25, and H to O within 1.3.", "film's_making": "The film is modelled by 8 cubic, periodic and stoichiometric cells of 174 atoms, with no surface and no hydrogen of their own. A learned potential cooled each from a melt, at 10 K/ps from 1,900 to 700 K, at no pressure. r²SCAN relaxed the cells to zero pressure, though a cube keeps a shear stress of about 1 GPa, and aged them: it put a vacancy (neutral, and +2) or a proton at each O, or a hydride beside each metal atom, relaxed, undid that and relaxed again, and kept any form that was over 0.04 eV lower with no O–O or metal–metal bond. A wider search can still find lower ones. A sputtered or ALD film isn't made so, and its structure may differ.", "known_errors": "An initial-state shift can have the wrong sign beside a defect: in our first 450 or so defects, r²SCAN's hole added 0.4 to 1.0 eV at a hydroxyl, and took 0.3 to 1.0 eV from a metal with trapped electrons, 0.2 ± 0.1 from a hydride's metal and 0.1 ± 0.2 from an O beside a vacancy. Beside a charged defect that was alone, with no free carriers, the shifts would be roughly 0.2 eV higher for each positive charge and lower for each negative one, which can be 100% of them, and that isn't added. The few drawn atoms leave the zero of the shifts with a hole unsure by about 0.04 eV, or 8% of a shift of 0.5 eV. In five defects' cells, a cutoff of 600 eV or four k-points moved r²SCAN's shifts by at most 0.01 eV, or 2% of their mean size. Between gases, such shifts were within about 5% of those of PySCF with all electrons, though each metal had only two or three gases. No larger cell was tried, and no second code has repeated a film.", "lab_check": "Against hydroxyls' measured O 1s shifts in eight crystalline hydroxides and oxyhydroxides, r²SCAN's were 14% (0.16 eV) off on average, mostly too small, which passes our bar of 25%. LAK's and HSE06's were 12% off. In amorphous InGaZnO₄, ZnGa₂O₄ and ZnAl₂O₄, seven separations of O 1s from a metal's line, less the same in that metal's own oxide, were 92% (0.23 eV) off in r²SCAN, which misses that bar, though the sources themselves scatter by 0.1 to 0.3 eV. The shifts of metal–metal bonds in GaSe and InSe had the right sign and were 33% too small, but are too few for a test. No shift at a vacancy or a hydride was checked.", "series": "XPS shifts: added H atoms in amorphous In–Ga–Zn oxide (In:Ga:Zn = 2:3:1)", "cell": {"name": "cell 4, site 146", "atoms_with_no_defect": "In24 Ga36 Zn12 O102", "side_Å": 13.04, "film's_density_g/cm³": 5.81}, "charge": "−1", "hydrogen_is": "a hydroxyl", "atoms_within_4_Å_of_the_defect_or_described_below,_by_their_numbers_in_this_cell,_xyz_in_Å": "H 174: 0.00 0.00 0.00; O 78: -0.34 -0.36 -0.83; Ga 46: 0.40 0.97 -2.16; O 130: 1.34 1.86 -0.88; O 113: -2.09 1.30 0.48; Ga 47: -1.13 -2.20 -0.44; In 17: 0.57 -0.91 2.34; O 161: 2.02 0.52 1.70; Ga 55: -2.34 0.54 -1.22; O 146: 0.76 -2.55 0.46; In 4: -0.60 2.85 0.30; O 172: -1.28 1.92 -1.93; O 124: -2.02 -1.91 1.31; In 1: -2.19 0.03 2.17; O 139: -2.82 -1.29 -1.00; O 142: 3.19 -0.76 -0.82; Ga 59: 2.43 -2.42 -0.33; O 110: 0.95 -0.44 -3.29; Ga 56: 3.45 0.55 0.58; O 103: -0.51 -2.80 -2.17; O 156: 0.06 3.03 2.27; O 93: -1.89 -0.38 -3.42; Ga 33: -0.47 -1.62 -3.58", "about_this_form": ["In r²SCAN this form's highest filled level lies over the conduction edge or within 0.3 eV of it, so in a larger cell the band may take its electrons.", "Its H is bonded as at charge +1, and metals nearby trap the two further electrons. Except in Ga-rich films with no In, such forms nearly always lie over their site's form at +1 in HSE06, even with the Fermi level at the conduction edge."], "atoms": [{"line": "O 1s of atom 78", "is": "a hydroxyl's O", "neighbours_(and_how_many_O_each_metal_has)": "Ga at 2.02 Å (5 O), Ga at 2.04 Å (6 O), Ga at 2.23 Å (5 O); H at 0.969 Å", "from_the_defect_Å": 0.97, "in_the_perfect_film": "Ga at 1.91 Å (5 O), Ga at 1.92 Å (6 O), Ga at 1.96 Å (6 O)", "moved_from_there_Å": 0.2, "initial-state_shift_in_r²SCAN_eV": 0.75, "of_which_the_change_from_the_perfect_film_eV": 1.66, "shift_with_the_hole_eV": {"r²SCAN": 1.35, "LAK": 1.46, "HSE06": 1.32}}, {"line": "In 3d of atom 17", "is": "a metal with a share of the trapped electrons", "neighbours": "O at 2.13, 2.16, 2.41 and 2.50 Å; nearest metal In at 2.92 Å", "from_the_defect_Å": 2.57, "in_the_perfect_film": "O at 2.05, 2.09, 2.11, 2.23 and 2.36 Å; nearest metal Ga at 3.10 Å", "moved_from_there_Å": 0.4, "s_electrons_gained_in_r²SCAN": 0.22, "initial-state_shift_in_r²SCAN_eV": 0.12, "of_which_the_change_from_the_perfect_film_eV": -0.16, "shift_with_the_hole_eV": {"r²SCAN": -0.6, "LAK": -0.59, "HSE06": -0.68}}], "other_atoms_within_4_Å": {"columns": "the atom (and its neighbours), its distance from the defect in Å, its initial-state shift in r²SCAN, and the change in that from the perfect film, in eV", "rows": ["Ga 46 (5 O) 2.40 0.19 0.39", "O 130 (InGa2, was Ga3) 2.46 -0.27 0.12", "O 113 (In2Ga, was In3Ga) 2.51 -0.25 -0.18", "Ga 47 (6 O) 2.51 -0.13 0.20", "O 161 (In2Ga) 2.69 -0.13 -0.15", "Ga 55 (5 O, was 6 O) 2.70 0.11 0.26", "O 146 (In2Ga2) 2.70 0.47 -0.21", "In 4 (6 O, was 5 O) 2.93 0.27 0.04", "O 172 (In2Ga2) 3.01 -0.02 0.03", "O 124 (In2GaZn, was In2Ga) 3.08 -0.69 -0.50", "In 1 (4 O, was 5 O) 3.08 -0.22 0.07", "O 139 (InGa2Zn) 3.25 -0.14 -0.11", "O 142 (Ga3) 3.38 0.87 0.12", "Ga 59 (4 O) 3.45 0.55 0.01", "O 110 (Ga3) 3.45 -0.09 0.04", "Ga 56 (4 O, was 5 O) 3.54 0.21 0.11", "O 103 (InGa2) 3.58 -0.59 -0.06", "O 156 (In2Ga) 3.78 0.13 -0.02", "O 93 (In2Ga, was In2Ga2) 3.92 0.03 -0.21", "Ga 33 (4 O) 3.96 -0.11 -0.05"]}, "initial-state_shifts_in_r²SCAN_of_the_cell's_101_O_other_than_a_hydroxyl's": {"mean_change_from_the_perfect_film_of_the_12_within_4_Å_eV": -0.09, "greatest_eV": {"here": 1.08, "at_the_same_sites_in_the_perfect_film": 1.05}, "number_over_+0.8_eV": {"here": 2, "at_the_same_sites_in_the_perfect_film": 1}}, "rough_addition_to_the_shifts_beside_the_defect_if_it_were_alone,_with_no_background_or_free_carriers,_as_a_point_charge_in_the_film's_calculated_static_permittivity_eV": -0.2, "mean_seconds_for_one_hole_on_16_vCPUs,_with_the_last_two_starting_from_r²SCAN's_orbitals": {"the start in PBEsol": 292, "r²SCAN": 446, "LAK": 543, "HSE06": 2889}, "run_times": ["r²SCAN ground state, with core levels and field gradients, in VASP, 2 runs (174 to 175 atoms): 586 to 665 s each on 16 vCPUs (AMD EPYC, Intel Xeon).", "single points with a core hole in r²SCAN, then LAK, then HSE06, in VASP, 2 runs (175 atoms): 4,043 to 4,301 s each on 16 vCPUs (AMD EPYC).", "LAK ground state, with core levels and field gradients, in VASP (175 atoms): 631 s on 16 vCPUs (Intel Xeon).", "HSE06 ground state, with core levels and field gradients, in VASP (175 atoms): 4,695 s on 16 vCPUs (AMD EPYC)."]}